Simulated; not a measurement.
{"formula": "NiRhO2", "space_group": "Pmmm", "property": "band gap", "method": {"name": "HSE06, without phonons or spin–orbit coupling", "program": "dft", "known_error": "In our tests HSE06 closed several narrow gaps, of up to 0.3 eV, and an optical one of 0.75 eV. A zero can also be false where the real crystal has a lower symmetry."}, "notes": ["No moments were allowed, so a gap that needs them would be missed.", "The calculation keeps the crystal's symmetry, so it could miss a gap that needs orbitals or charges to order, or atoms to pair."], "caution": "The crystal's structure or ground state is in some doubt; see the notes after the results.", "structure": {"cell": {"a": 2.708, "b": 3.086, "c": 5.158}, "sites": [["Ni", "1a", 0, 0, 0], ["Rh", "1h", 0.5, 0.5, 0.5], ["O", "2s", 0.5, 0, 0.2461]], "relaxed_in": "r²SCAN+U (U = 2.4 eV on Ni)", "starting_structure": "a calculated one from the Alexandria database"}, "values": {"band_gap_eV": 0.0}, "ground_state": {"method": "r²SCAN+U", "program": "dft", "energy_above_hull_meV_per_atom": 176, "band_gap_eV": 0.0, "magnetic_order": "none"}, "notes_on_the_results": {"notes": ["The remaining notes are on the crystal's structure and ground state.", "Another structure of this formula, one from Alexandria in space group R-3m, lies 42 meV per atom below the crystal.", "The crystal comes out as a metal with its U, which suits insulators: a U favours moments, and an order of charges or orbitals that would open a gap can be missed."]}, "run_times": {"this_property": ["HSE06 single point, 2 runs (4 atoms, 450 k-points): 11 to 18 s each on 16 vCPUs (Intel Xeon)."]}}